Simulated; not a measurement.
{"material": "Cmcm ZrGe₂(021) on Pnma Ni₂Si(101)", "family": "joints between two conductors", "design": {"substrate": "Ni2Si", "film": "ZrGe2", "fit": 1}, "method": "One abrupt interface between two stoichiometric slabs in vacuum, at 0 K, with the film strained to the substrate. Indices are on the axes of each space group's standard setting. Each crystal was relaxed beforehand in r²SCAN+rVV10 in VASP. The learned potential PET-MAD ranked its faces and endings, and with D3 chose the arrangement, and but for magnetic metals and some other magnets set the film's thinning and inner displacements and each slab's far face, which DFT holds as they are. r²SCAN+rVV10 in our DFT code (PAW, 480 eV, dipole correction) relaxed up to 6 Å on each side of the interface, and the same atoms of each slab alone, for up to three pairs of endings. The values are those of the pair with the highest work of separation less the cost of its two cuts, which is the potential's less what the bare slabs gain in DFT.", "check_against_measurements": {"summary": "The works were compared with published values for 30 pairs. The 6 pairs of solid elements, whose values rest on estimated surface energies, were 0.27 J/m² off (root mean square), but the 24 of a metal on a carbide, nitride or boride, mostly measured as liquid drops and then raised by 28% (the median by which the solid metals' calculated surface energies exceed their liquids' measured surface tensions), were 1.3 J/m² too high on average, and their differences hardly beat predicting none (1.15 against 1.26 J/m²). The work functions of 41 faces, nearly all of elements, were 0.31 eV off, and 0.11 eV too low on average. Works between other compounds, and the distance, are unchecked. About a fifth of the library was added after this comparison: most of its magnets, ordered alloys and semimetals, every crystal of over 24 atoms, and those with Pr, Nd or a noble gas.", "properties": {"work of separation": {"bar": "missed, with an error in a change of 1.18 J/m², against a bar of 0.45 and 1.44 for predicting no change", "least_change_taken_as_resolved": "1.45 J/m²"}, "contact potential": {"bar": "missed, with an error in a change of 0.41 eV, against a bar of 0.30 and 0.82 for predicting no change", "least_change_taken_as_resolved": "0.45 eV"}}}, "warnings": ["Nothing tests how far the two crystals would react in time, or whether this interface could be grown. Other faces, endings or oxygen contents can give very different values."], "substrate": {"formula": "Ni2Si", "space_group": "Pnma", "lattice_lengths_A": [4.913, 3.698, 6.996], "face": "(101)", "cells_in_the_ending": 1, "outer_planes_before_relaxing": "NiSi, Ni₂ at 0.5 Å, NiSi at 1.0 Å, NiSi at 2.1 Å", "on_the_relaxed_bare_face": "each element's outermost atom lies at a depth of 0.0 Å for Ni and 0.2 Å for Si", "bare_work_function_eV": 4.98}, "film": {"formula": "ZrGe2", "space_group": "Cmcm", "lattice_lengths_A": [3.81, 15.131, 3.762], "face": "(021)", "cells_in_the_ending": 1, "outer_planes_before_relaxing": "Ge, Ge at 0.4 Å, Zr₂ at 1.2 Å, Ge at 2.1 Å", "on_the_relaxed_bare_face": "each element's outermost atom lies at a depth of 0.0 Å for Ge and 1.1 Å for Zr", "note": "The lattice lengths are the unstrained crystal's, and the bare levels the strained film's.", "bare_work_function_eV": 4.73}, "fit": "2 cells of ZrGe₂(021) on 2 of Ni₂Si(101), with [100] along [010], in 63.2 Å² and 120 atoms; the film is strained by +1.2% and −2.9% in the plane and +1.0% along its normal", "values": {"work_of_separation_J_per_m2": 2.85, "shortest_distance_across_A": 2.31, "contact_potential_eV": -0.25}, "standard_errors": {}, "definitions": {"work_of_separation_J_per_m2": "The energy to part the interface into two relaxed slabs, with the film still strained.", "shortest_distance_across_A": "The shortest distance between an atom of the substrate and one of the film.", "contact_potential_eV": "The film's work function less the substrate's, on the bare faces that join."}, "search": ["the learned potential PET-MAD, with D3's dispersion, relaxed 48 placings of 3 pairs of endings, and has a work of separation of 3.10 J/m² for this one", "Ni₂Si ends, before relaxing and in one cell of its face, in NiSi, Ni₂ at 0.5 Å, NiSi at 1.0 Å, NiSi at 2.1 Å", "ZrGe₂ ends, before relaxing and in one cell of its face, in Ge, Ge at 0.4 Å, Zr₂ at 1.2 Å, Ge at 2.1 Å"], "other_endings": ["in the same DFT with Ni₂Si ending in NiSi, Ni₂Si at 0.7 Å, Ni at 1.2 Å, NiSi at 2.2 Å, which ranks 0.12 J/m² behind: contact potential −0.28 eV and work of separation 2.72 J/m², with a bare work function of 5.01 eV for Ni₂Si and Ge–Ni nearest across (its joined cell's furthest atom, of Ge, moved 0.63 Å)", "in the same DFT with Ni₂Si ending in Ni₂Si, NiSi at 0.8 Å, NiSi at 1.8 Å, Ni₂Si at 2.4 Å, which ranks 0.46 J/m² behind: contact potential −0.06 eV and work of separation 2.58 J/m², with a bare work function of 4.79 eV for Ni₂Si and Ge–Ni nearest across (its joined cell's furthest atom, of Ni, moved 0.44 Å)"], "bonding": "shortest distance across 2.31 Å (Ge–Ni, the film's atom first); contacts within 1.17 times their covalent radii and 0.7 Å of both atoms' shortest: Ge–Ni 19.0 per nm² at 2.31–2.59 Å, Ge–Si 3.2 per nm² at 2.70 Å, Zr–Si 3.2 per nm² at 2.82 Å, Zr–Ni 6.3 per nm² at 2.86–2.91 Å", "structure": {"cell_A": [[3.698, 0.0, 0.0], [0.0, 17.098, 0.0], [0.0, 0.0, 38.4]], "symbols": "Ni Si Ni Ni Ni Si Si Ni Ni Ni Si Ni Ni Si Ni Ni Ni Si Si Ni Ni Ni Si Ni Ni Si Ni Ni Ni Si Si Ni Ni Ni Si Ni Ni Si Ni Ni Ni Si Si Ni Ni Ni Si Ni Ni Si Ni Ni Ni Si Si Ni Ni Ni Si Ni Ni Si Ni Ni Ni Si Si Ni Ni Ni Si Ni Ge Ge Zr Zr Ge Ge Ge Ge Zr Zr Ge Ge Ge Ge Zr Zr Ge Ge Ge Ge Zr Zr Ge Ge Ge Ge Zr Zr Ge Ge Ge Ge Zr Zr Ge Ge Ge Ge Zr Zr Ge Ge Ge Ge Zr Zr Ge Ge", "substrate_atoms": 72, "positions_from_the_learned_potential_A": [[0.93, 1.71, 6.96], [2.77, 5.54, 7.18], [0.92, 6.78, 7.35], [2.78, 0.12, 7.29], [0.93, 4.25, 7.59], [2.78, 2.72, 7.68], [0.93, 0.13, 8.61], [2.77, 6.99, 9.07], [0.93, 2.46, 9.32], [2.77, 4.33, 9.37], [0.93, 5.68, 9.51], [2.77, 0.79, 9.86], [0.92, 7.66, 10.72], [2.77, 2.74, 11.02], [0.92, 4.09, 11.21], [2.77, 6.0, 11.29], [0.92, 1.49, 11.63], [2.77, 8.34, 11.9], [0.95, 5.91, 12.64], [2.82, 4.17, 12.94], [0.93, 8.2, 13.29], [2.8, 1.57, 13.36], [0.98, 2.93, 13.51], [2.82, 6.54, 13.83], [1.1, 4.87, 14.72], [2.79, 8.5, 15.02], [0.95, 1.32, 15.2], [2.97, 3.25, 15.24], [0.97, 7.21, 15.55], [2.99, 5.54, 15.92], [1.15, 3.13, 16.64], [2.76, 1.44, 16.93], [1.24, 5.44, 17.33], [2.86, 7.48, 17.31], [0.89, 0.2, 17.32], [3.06, 3.78, 17.75], [0.93, 10.26, 6.96], [2.77, 14.09, 7.18], [0.92, 15.33, 7.35], [2.78, 8.67, 7.29], [0.93, 12.8, 7.59], [2.78, 11.26, 7.68], [0.93, 8.68, 8.61], [2.77, 15.54, 9.07], [0.93, 11.01, 9.32], [2.77, 12.87, 9.37], [0.93, 14.23, 9.51], [2.77, 9.34, 9.86], [0.92, 16.21, 10.72], [2.77, 11.29, 11.02], [0.92, 12.64, 11.21], [2.77, 14.54, 11.29], [0.92, 10.04, 11.63], [2.77, 16.89, 11.9], [0.9, 14.46, 12.64], [2.72, 12.72, 12.94], [0.91, 16.76, 13.29], [2.75, 10.12, 13.36], [0.87, 11.48, 13.5], [2.73, 15.1, 13.82], [0.74, 13.43, 14.71], [2.76, 17.06, 15.02], [0.91, 9.86, 15.19], [2.57, 11.8, 15.24], [0.88, 15.76, 15.55], [2.55, 14.09, 15.91], [0.69, 11.68, 16.64], [2.79, 9.99, 16.92], [0.61, 13.98, 17.32], [2.69, 16.03, 17.3], [0.97, 8.75, 17.32], [2.49, 12.32, 17.75], [1.83, 9.34, 31.44], [1.84, 13.31, 31.13], [3.68, 7.49, 30.26], [3.68, 11.18, 30.11], [3.69, 14.0, 29.49], [1.83, 9.12, 28.96], [1.83, 11.53, 28.11], [3.69, 6.38, 27.66], [3.68, 9.18, 26.9], [3.68, 12.96, 26.66], [1.83, 7.2, 25.96], [1.84, 10.71, 25.59], [1.84, 13.11, 24.65], [3.69, 8.07, 24.27], [0.03, 10.85, 23.55], [1.79, 6.09, 23.31], [1.85, 8.89, 22.57], [1.97, 12.36, 22.16], [3.59, 6.24, 21.3], [3.69, 9.79, 20.82], [0.23, 12.63, 20.16], [1.69, 7.78, 19.94], [1.95, 10.55, 19.19], [2.28, 14.36, 18.86], [3.68, 0.79, 31.44], [3.69, 4.76, 31.13], [1.83, 16.04, 30.26], [1.83, 2.63, 30.11], [1.84, 5.46, 29.49], [3.68, 0.57, 28.96], [3.68, 2.98, 28.11], [1.84, 14.93, 27.66], [1.83, 0.63, 26.9], [1.83, 4.41, 26.66], [3.68, 15.75, 25.96], [3.68, 2.16, 25.59], [3.68, 4.57, 24.65], [1.84, 16.62, 24.27], [1.8, 2.3, 23.55], [0.03, 14.64, 23.31], [3.68, 0.34, 22.57], [3.55, 3.81, 22.16], [1.92, 14.79, 21.29], [1.83, 1.24, 20.83], [1.6, 4.08, 20.17], [0.13, 16.33, 19.94], [3.58, 2.01, 19.19], [3.26, 5.81, 18.87]], "relaxed_positions_A": [[0.93, 1.71, 6.96], [2.77, 5.54, 7.18], [0.92, 6.78, 7.35], [2.78, 0.12, 7.29], [0.93, 4.25, 7.59], [2.78, 2.72, 7.68], [0.93, 0.13, 8.61], [2.77, 6.99, 9.07], [0.93, 2.46, 9.32], [2.77, 4.33, 9.37], [0.93, 5.68, 9.51], [2.77, 0.79, 9.86], [0.92, 7.66, 10.72], [2.77, 2.74, 11.02], [0.92, 4.09, 11.21], [2.77, 6.0, 11.29], [0.92, 1.49, 11.63], [2.77, 8.34, 11.9], [0.96, 5.85, 12.68], [2.82, 4.12, 12.95], [0.94, 8.16, 13.29], [2.79, 1.55, 13.39], [0.97, 2.88, 13.59], [2.83, 6.51, 13.86], [1.1, 4.87, 14.76], [2.82, 8.47, 15.02], [0.91, 1.27, 15.25], [2.97, 3.25, 15.29], [0.99, 7.22, 15.63], [3.0, 5.55, 15.95], [1.16, 3.09, 16.69], [2.73, 1.38, 16.95], [1.25, 5.4, 17.36], [2.88, 7.45, 17.37], [0.85, 0.17, 17.48], [3.08, 3.73, 17.81], [0.93, 10.26, 6.96], [2.77, 14.09, 7.18], [0.92, 15.33, 7.35], [2.78, 8.67, 7.29], [0.93, 12.8, 7.59], [2.78, 11.26, 7.68], [0.93, 8.68, 8.61], [2.77, 15.54, 9.07], [0.93, 11.01, 9.32], [2.77, 12.87, 9.37], [0.93, 14.23, 9.51], [2.77, 9.34, 9.86], [0.92, 16.21, 10.72], [2.77, 11.29, 11.02], [0.92, 12.64, 11.21], [2.77, 14.54, 11.29], [0.92, 10.04, 11.63], [2.77, 16.89, 11.9], [0.89, 14.4, 12.68], [2.73, 12.67, 12.95], [0.9, 16.71, 13.29], [2.75, 10.09, 13.39], [0.87, 11.43, 13.59], [2.72, 15.06, 13.85], [0.74, 13.42, 14.76], [2.73, 17.02, 15.02], [0.93, 9.82, 15.25], [2.57, 11.8, 15.29], [0.85, 15.77, 15.63], [2.55, 14.09, 15.95], [0.68, 11.64, 16.69], [2.82, 9.93, 16.94], [0.59, 13.94, 17.36], [2.66, 15.99, 17.37], [0.99, 8.72, 17.48], [2.46, 12.27, 17.8], [1.84, 9.33, 31.53], [1.85, 13.3, 31.23], [3.69, 7.48, 30.36], [3.69, 11.17, 30.2], [3.69, 13.99, 29.59], [1.84, 9.11, 29.05], [1.84, 11.52, 28.2], [3.69, 6.37, 27.75], [3.69, 9.17, 27.0], [3.69, 12.95, 26.75], [1.84, 7.19, 26.06], [1.84, 10.7, 25.68], [1.84, 13.1, 24.74], [3.69, 8.06, 24.36], [0.02, 10.85, 23.64], [1.8, 6.07, 23.39], [1.85, 8.88, 22.66], [1.95, 12.35, 22.27], [3.59, 6.19, 21.36], [3.68, 9.76, 20.9], [0.19, 12.59, 20.27], [1.71, 7.73, 20.02], [1.94, 10.52, 19.24], [2.26, 14.31, 18.92], [3.69, 0.78, 31.53], [3.7, 4.75, 31.23], [1.84, 16.03, 30.36], [1.84, 2.62, 30.2], [1.84, 5.44, 29.59], [3.69, 0.56, 29.05], [3.69, 2.97, 28.2], [1.85, 14.92, 27.75], [1.84, 0.62, 27.0], [1.84, 4.4, 26.75], [3.69, 15.74, 26.06], [3.69, 2.15, 25.68], [3.69, 4.55, 24.74], [1.84, 16.61, 24.36], [1.81, 2.3, 23.64], [0.03, 14.62, 23.39], [3.69, 0.33, 22.66], [3.58, 3.81, 22.27], [1.94, 14.74, 21.36], [1.85, 1.21, 20.9], [1.64, 4.04, 20.27], [0.12, 16.29, 20.02], [3.6, 1.98, 19.25], [3.28, 5.76, 18.92]], "largest_force_eV_per_A": 0.019}, "run_times": ["structure search with the learned potential PET-MAD and D3 (120 atoms): 338 s on 16 vCPUs (AMD EPYC).", "r²SCAN+rVV10 relaxation of a slab in our DFT code, 7 runs (48 to 120 atoms): 79 to 829 s each on 16 vCPUs (Intel Xeon).", "r²SCAN+rVV10 single point of a slab in our DFT code, 7 runs (48 to 120 atoms): 66 to 444 s each on 16 vCPUs (Intel Xeon)."]}